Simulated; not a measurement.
{"formula": "BaAu4Ga2Al", "space_group": "R-3m", "property": "Mössbauer parameters", "of": {"nucleus": "197Au"}, "method": {"name": "r²SCAN", "program": "dft", "known_error": "Those of linear gold(I) were 11 to 38% too small, and those of square-planar gold(III) up to 1.9 mm/s off, most of all where the measured one is near zero."}, "notes": ["Spin–orbit coupling is left out, which can move the gradients at and beside Au. In our tests it moved some heavy elements' by next to nothing, and Bi's in Bi₂Se₃ by over half.", "The line was fitted to shifts from −1.47 to +2.45 mm/s, so one outside that range may be further off."], "caution": "Some of these results are doubtful; see the notes after them.", "values": {"sites": {"Au1": {"isomer_shift_mm_per_s": null, "quadrupole_splitting_mm_per_s": 0.5, "Vzz_1e21_V_per_m2": 4.7, "asymmetry": 0, "Vzz_axis": "along c"}, "Au2": {"isomer_shift_mm_per_s": null, "quadrupole_splitting_mm_per_s": 1.11, "Vzz_1e21_V_per_m2": 10.4, "asymmetry": 0, "Vzz_axis": "along c (towards a neighbouring Al)"}}}, "structure": {"cell": {"a": 4.469, "c": 29.408}, "sites": [["Ba", "3a", 0, 0, 0], ["Au", "6c", 0, 0, 0.1427], ["Au", "6c", 0, 0, 0.4115], ["Ga", "6c", 0, 0, 0.247], ["Al", "3b", 0, 0, 0.5]], "relaxed_in": "r²SCAN", "starting_structure": "a calculated one from the Alexandria database"}, "ground_state": {"method": "r²SCAN", "program": "dft", "energy_above_hull_meV_per_atom": 106, "magnetic_order": "none"}, "notes_on_the_results": {"notes": ["The parameters are for atoms at rest. Velocities are for the γ ray of 77.3 keV. The splitting has the sign of eQVzz, for the ground level's tabulated quadrupole moment Q of +547 mb (Stone, IAEA, INDC(NDS)-0833, 2021). A site's number counts its element's sites in the structure's order.", "At Au1 the isomer shift comes out as +2.09 mm/s.", "At Au1, a coarser mesh of k-points changes the quadrupole splitting by 0.03 mm/s.", "At Au2 the isomer shift comes out as +5.35 mm/s.", "By Löwdin's projections in the DFT code, Au1's d orbitals hold 9.64 electrons, and dxy + dx²−y² − (dxz + dyz)/2 − dz² is −0.05, with z along the axis of Vzz; Au2's d orbitals hold 9.60 electrons, and dxy + dx²−y² − (dxz + dyz)/2 − dz² is −0.01, with z along the axis of Vzz. These counts move charge from anions to cations, so they compare only between sites with like neighbours, and to about 0.03 electron. A positive imbalance makes Vzz more positive, but uneven p orbitals, which aren't counted, often outweigh it.", "The isomer shift is against a source in Pt, from the density at the nucleus by a straight line that is fitted to the measured shifts of 12 sites. It misses those by nearly a fifth of their range, so the shift isn't given as a value."]}, "run_times": {"this_property": ["r²SCAN single point with electric field gradients (8 atoms, 2,700 k-points): 84 s on 4 vCPUs (Intel Xeon).", "r²SCAN single point with electric field gradients on a coarser k-mesh as a check (8 atoms, 1,372 k-points): 32 s on 4 vCPUs (Intel Xeon).", "r²SCAN single point (8 atoms, 578 k-points): 32 s on 4 vCPUs (Intel Xeon).", "Together these used 9.9 vCPU-minutes."]}}